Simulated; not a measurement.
{"formula": "Mg3Cu2Ga", "space_group": "Fd-3m", "property": "optical response and colour of a metal", "method": {"name": "r²SCAN", "program": "dft", "known_error": "In our tests on 21 metals, its reflectance near 633 nm missed the measured one by 4 percentage points in the median, but by 19 to 28 in copper, TiN and AuAl₂, and in an earlier test by 38 in VN."}, "notes": ["The spectrum is that of independent particles, without local fields or spin–orbit coupling. The free electrons' damping isn't calculated, but taken as 0.1 eV. The transitions between bands are smeared by 0.1 eV, and their lifetimes, which would smooth peaks and dips, are left out.", "A reflectance is a flat surface's at normal incidence, and the colour is that of its mirror reflection in daylight. They and ε are means over polarisations. The film is free-standing and has that mean ε, and the sunlight is AM1.5G. The sphere is far smaller than the wavelength, and a value for a range is a mean over photon energy.", "r²SCAN puts the filled d bands of Cu too high, so any transitions from them begin too low, in a true metal by some tenths of an eV.", "The lowest plasmon is taken as the first energy at which ε₁ rises through zero with an ε₂ under 2, or under 5 if that zero is sharp. The strongest peak of energy loss can lie far higher. Over 8 eV ε₁ often grazes zero, so the plasmon can be many eV wide, and another zero could have counted. Its energy hasn't been tested against measurement."], "structure": {"origin_choice": 2, "cell": {"a": 11.64}, "sites": [["Mg", "48f", 0.4276, 0.125, 0.125], ["Cu", "32e", 0.207, 0.207, 0.207], ["Ga", "16c", 0, 0, 0]], "relaxed_in": "r²SCAN", "starting_structure": "a guess, made by putting other elements into another crystal's structure, and relaxing or resizing it with learned potentials"}, "values": {"unscreened_plasma_energy_of_free_electrons_eV": 3.22, "lowest_plasmon_eV": 12.86, "interband_onset_eV": null, "reflectance_percent": {"450 nm": 70, "550 nm": 78, "633 nm": 78, "650 nm": 78}, "permittivity_at_633_nm": {"ε1": -27, "ε2": 28}, "interband_ε2": {"0.5 eV": 95, "0.75 eV": 118, "1 eV": 70, "1.25 eV": 61, "1.5 eV": 55, "2 eV": 26, "3 eV": 11, "5 eV": 3.2}, "plasmonic_quality_−ε1/ε2_at_633_nm": 0.94, "colour_CIELAB": {"L*": 90, "a*": -1, "b*": 5, "C*": 5}, "sunlight_absorbed_by_an_opaque_piece_percent": 25, "daylight_through_a_10_nm_film_percent": 16, "absorption_of_a_small_sphere_in_water_um2_per_um3": {"400 to 700 nm": 11, "700 to 1350 nm": 2.3}, "mean_interband_ε2_from_800_to_2500_nm": 82}, "ground_state": {"method": "r²SCAN", "program": "dft", "energy_above_hull_meV_per_atom": 0, "magnetic_order": "none"}, "notes_on_the_results": {"notes": ["The mean ε₁ first rises through zero at 0.34 eV, but with an ε₂ of 102 that is too damped to count as a plasmon. The lowest zero that is sharp, or has little loss, is the plasmon at 12.86 eV.", "Up to 8 eV, the mean ε₂ of the transitions between bands has a local peak of 119 at 0.7 eV. It is already over 1 at 0.3 eV, the lowest energy that is looked at, so no onset is given. A clear window, in which it stays under 1 just above the plasmon, is looked for only where the plasmon lies under 5 eV.", "The absorption of a small sphere of it in water has no strong, clear peak between 0.5 and 5 eV, but rises to 165 μm² per μm³ by 5 eV. The sphere's plasmon needs ε₁ near −3.5 and a small ε₂."]}, "run_times": {"this_property": ["r²SCAN single point with independent-particle optics (24 atoms, 6×6×6 k-mesh, 281 bands, k·p interpolation between the k-points): 3.6 min on 4 vCPUs (Intel Xeon)."]}}